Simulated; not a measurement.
{"formula": "TaB2", "space_group": "P6/mmm", "property": "electron–phonon coupling and superconductivity", "method": {"name": "Harmonic phonons and their coupling to the electrons by linear response in PBEsol, with spin–orbit coupling, and then the isotropic Eliashberg equations, with an assumed μ* of 0.13, the conventional value (arXiv:cond-mat/9604124), which we take at the phonons' root mean square energy", "program": "dft", "known_error": "In our tests on 11 heavy superconductors it gave 0.4 to 3.4 times the measured transition temperatures, and typically 0.8 times."}, "notes": ["The mesh of phonons stands for a supercell 12 Å wide. The electrons' smearing of 0.4 eV, with which the phonons were calculated, can hide a weak charge-density wave.", "Our own script gets the gap at 0 K, which is Δ and not 2Δ, from the isotropic transition by Mitrović's fit, the coherence length from that gap, and the penetration depth from λ and the plasma energy, as means over directions for a crystal without defects.", "It's in PBEsol since the DFT code's linear response in r²SCAN doesn't take spin–orbit coupling."], "caution": "Some of these results are doubtful; see the notes after them.", "structure": {"cell": {"a": 3.09, "c": 3.306}, "sites": [["Ta", "1a", 0, 0, 0], ["B", "2d", "1/3", "2/3", 0.5]], "relaxed_in": "r²SCAN", "starting_structure": "a measured one from the Crystallography Open Database"}, "values": {"electron_phonon_coupling_lambda": 0.89, "lambda_by_the_element_that_moves": {"Ta": 0.63, "B": 0.26}, "three_lowest_branches_share_of_lambda_percent": 72, "most_strongly_coupled_share_of_the_zone_that_gives_half_of_lambda_percent": 36, "superconducting_temperature_K": 11, "superconducting_temperature_at_other_mu_star_K": {"0.10": 14, "0.16": 9.0}, "superconducting_temperature_anisotropic_K": 12, "superconducting_temperature_by_mcmillans_formula_K": 13, "superconducting_temperature_by_allen_and_dynes_formula_K": 14, "superconducting_gap_meV": 1.8, "gap_spread_percent": 40, "london_penetration_depth_nm": 30, "coherence_length_nm": 57, "sommerfeld_coefficient_with_phonon_enhancement_mJ_per_K2_per_mol_of_formula_units": 4.2, "states_of_both_spins_at_fermi_level_per_eV_per_atom": 0.31, "plasma_energy_eV": 8.9, "root_mean_square_fermi_speed_1e6_m_per_s": 0.94, "coupling_weighted_logarithmic_mean_phonon_energy_meV": 24, "coupling_weighted_root_mean_square_phonon_energy_meV": 42, "lambda_times_mean_square_phonon_energy_meV2": 1600, "phonon_energy_below_which_half_of_lambda_lies_meV": 18, "highest_phonon_energy_meV": 100}, "ground_state": {"method": "r²SCAN", "program": "dft", "energy_above_hull_meV_per_atom": 65, "magnetic_order": "none"}, "notes_on_the_results": {"notes": ["The values aren't for the structure given, but for the one to which it relaxes again in PBEsol without spin–orbit coupling, where its volume is 0.9% smaller.", "The anisotropic transition temperature is from equations that let the gap vary over the Fermi surface, and follow the density of states away from the Fermi level. At a quarter of that temperature, the middle 90% of the states at the Fermi level have gaps of 1.44 to 2.20 meV, a spread of 40% of their mean.", "With an eighth of the points on the mesh for the Fermi surface, λ comes out 2% lower, and the transition 0.2 K lower. The full mesh's density of states is within 3% of the converged one. The phonons' own mesh wasn't refined."]}, "run_times": {"this_property": ["PBEsol single point (3 atoms, 448 k-points): 3 s on 4 vCPUs (AMD EPYC).", "PBEsol relaxation, 2 runs (3 atoms, 6 steps): 4 s (1,584 k-points) and 9 s (9,680 k-points) on 4 vCPUs (AMD EPYC).", "PBEsol+SOC DFPT electron–phonon coupling with its ground state, Boltzmann resistivity and Eliashberg equations (3 atoms, 12×12×12 k-mesh, 4×4×4 q-mesh, 32×32×32 fine k- and q-mesh): 17 min on 60 vCPUs (Intel Xeon).", "Together these used 17 vCPU-hours."]}}